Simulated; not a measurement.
{"series": "Loss of H from MHI3 as a radical, in the gas", "what_changes": "the central atom, M", "about": "These values are gathered from the members' own records, and the series may have further members that aren't given here. A pair of members is compared in the methods that have both. The methods disagree on it if two put it in opposite orders, each by more than any stated margin, and it's otherwise too close to tell if one is within that margin. Signs are counted likewise. A percentage is null where the mean size is within the margin. Agreement between methods doesn't show that they're right.", "quantities": [{"quantity": "the reaction's enthalpy at 298 K, in kJ/mol", "methods_and_checks": ["Single points, in Gaussian bases, on PBE0-D3(BJ) structures, with shared vibrational and spin–orbit terms. CCSD(T) is in a triple-zeta basis, with MP2's correction to quadruple zeta. A member may never have been made. The check that follows covers only the members that are marked as within it. On 36 measured main-group bond enthalpies (nearly all to H, halogens or alkyls, and none of them to Ga or In), ωB97M-V is off by a mean of 10 kJ/mol (3.1%), and passes the marks that were set beforehand."], "members": [{"member": "CHI3", "note": "It's within the check.", "ωB97M-V": 384.1, "PBE0-D3(BJ)": 364.4, "r²SCAN-D4": 358.1, "ωB97M(2)": 383.5, "CCSD(T)": 383.0}, {"member": "GeHI3", "note": "It's within the check.", "ωB97M-V": 291.7, "PBE0-D3(BJ)": 276.5, "r²SCAN-D4": 274.1, "ωB97M(2)": 299.1, "CCSD(T)": 299.7}, {"member": "SnHI3", "note": "It's within the check.", "ωB97M-V": 267.2, "PBE0-D3(BJ)": 249.4, "r²SCAN-D4": 246.9, "ωB97M(2)": 270.7, "CCSD(T)": 268.3}], "agreement": {"margin": 4.0, "all methods": {"on_each_member's_sign": {"agree": 3, "disagree": 0}, "on_each_pair's_order": {"agree": 3, "disagree": 0}}, "PBE0-D3(BJ) against ωB97M-V": {"on_each_member's_sign": {"agree": 3, "disagree": 0}, "on_each_pair's_order": {"agree": 3, "disagree": 0}, "mean_difference": -17.6, "mean_absolute_difference_as_percent_of_the_mean_size": 5.6, "mean_absolute_difference_in_changes_between_members_as_percent_of_their_mean_size": 3.8}, "r²SCAN-D4 against ωB97M-V": {"on_each_member's_sign": {"agree": 3, "disagree": 0}, "on_each_pair's_order": {"agree": 3, "disagree": 0}, "mean_difference": -21.3, "mean_absolute_difference_as_percent_of_the_mean_size": 6.8, "mean_absolute_difference_in_changes_between_members_as_percent_of_their_mean_size": 7.2}, "ωB97M(2) against ωB97M-V": {"on_each_member's_sign": {"agree": 3, "disagree": 0}, "on_each_pair's_order": {"agree": 3, "disagree": 0}, "mean_difference": 3.43, "mean_absolute_difference_as_percent_of_the_mean_size": 1.2, "mean_absolute_difference_in_changes_between_members_as_percent_of_their_mean_size": 6.8}, "CCSD(T) against ωB97M-V": {"on_each_member's_sign": {"agree": 3, "disagree": 0}, "on_each_pair's_order": {"agree": 3, "disagree": 0}, "mean_difference": 2.67, "mean_absolute_difference_as_percent_of_the_mean_size": 1.1, "mean_absolute_difference_in_changes_between_members_as_percent_of_their_mean_size": 7.8}}}, {"quantity": "the length of the bond that breaks, in Å", "methods_and_checks": ["Relaxed in PBE0-D3(BJ), in the DFT code. On 33 measured gas-phase bond lengths, PBE0-D3(BJ) is off by a mean of 0.009 Å (0.5%), and passes the marks that were set beforehand."], "members": [{"member": "CHI3", "PBE0-D3(BJ)": 1.083}, {"member": "GeHI3", "PBE0-D3(BJ)": 1.524}, {"member": "SnHI3", "PBE0-D3(BJ)": 1.703}]}]}